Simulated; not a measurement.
{"formula": "MgCdS2", "space_group": "R-3m", "property": "spin–orbit splittings at the band edges", "method": {"name": "r²SCAN with spin–orbit coupling", "program": "dft", "known_error": "In our tests on 11 semiconductors with no atom heavier than tellurium, r²SCAN's split-off energies were typically 5% under the measured ones (in Carrier and Wei, arXiv:cond-mat/0403409), while its gaps are usually too narrow, and its spin splittings have had only one test against measurement (Sakano et al., arXiv:1205.3005)."}, "notes": ["The bands, and so the gap, were made self-consistent with spin–orbit coupling, with no atom moved.", "The crystal has an inversion, which with time reversal keeps every level twofold, so no band's spins are split.", "Coordinates of k are in the reciprocal axes of the conventional cell.", "The remaining notes are on the crystal's structure and ground state.", "The gap in r²SCAN is typically 20 to 30% too narrow, by our tests."], "caution": "The crystal's structure or ground state is in some doubt; see the notes after the results.", "structure": {"cell": {"a": 3.774, "c": 18.505}, "sites": [["Mg", "3a", 0, 0, 0], ["Cd", "3b", 0, 0, 0.5], ["S", "6c", 0, 0, 0.2541]], "relaxed_in": "r²SCAN", "starting_structure": "a calculated one from the Alexandria database"}, "values": {"r²SCAN_gap_without_the_coupling_eV": 1.96, "r²SCAN_gap_with_the_coupling_eV": 1.94, "valence_top_at": "zone-boundary point k = (0, 0, 1.5)", "conduction_bottom_at": "zone-boundary point k = (0, 0.5, 1)", "valence_spin_splitting_meV": 0, "valence_spin_splitting_coefficient_α_eV_Å": 0, "conduction_spin_splitting_meV": 0, "conduction_spin_splitting_coefficient_α_eV_Å": 0}, "ground_state": {"method": "r²SCAN", "program": "dft", "energy_above_hull_meV_per_atom": 60, "magnetic_order": "none"}, "notes_on_the_results": {"notes": ["Without the coupling, neither edge is a threefold level that lies clear of the other bands, so no split-off energy is given.", "The remaining notes are on the crystal's structure and ground state.", "Another structure of this formula, one built by analogy in space group P-4m2, lies 42 meV per atom below the crystal."]}, "run_times": {"this_property": ["r²SCAN+SOC single point with band energies (4 atoms, 108 k-points, with a search for the band edges over many further k-points): 11 s on 4 vCPUs (AMD EPYC)."]}}